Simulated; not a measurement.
{"formula": "Sm(IO3)3", "space_group": "P2_1/c", "property": "point defect", "of": {"defect": "C on O's site", "site": ["O", "4e", 0.3627, 0.6641, 0.0466]}, "method": {"name": "r²SCAN supercell at one k-point, searched from several starting structures in PBEsol, corrected for its size, and set against HSE06's band edges", "program": "VASP 6.6.1, with our DFT code for the band edges and the permittivity, and pydefect 0.10.1 for the correction", "known_error": "Twenty-four acceptors' levels were 0.26 eV from measured ones on average, and mostly too deep; formation energies were 0.5 eV off for Schottky and Frenkel pairs, nearly all in halides, and a like calculation of neutral oxygen vacancies was 0.8 eV off."}, "notes": ["The remaining notes are on the crystal's structure and ground state.", "Sm is calculated as trivalent, with its 4f electrons held in the core, so their moment and levels are left out. Its PAW file is pslibrary's, regenerated with an added f projector that was set by agreement with VASP.", "Sm's empty 4f level may really lie below the conduction band, and narrow the gap.", "The gap in r²SCAN is usually too narrow, unless a real 4f level lies inside it.", "The ground state's values with spin–orbit coupling are our DFT code's without it, plus the changes that VASP finds in r²SCAN, since our DFT code can't add it with our PAW files that hold 4f electrons in the core."], "caution": "Some of these results are doubtful; see the notes after them.", "values": {"stable_charges": null, "transition_levels": null, "formation_energy_with_fermi_level_at_valence_band_top_eV": null, "formation_energy_with_fermi_level_in_mid_gap_eV": null}, "structure": {"cell": {"a": 7.205, "b": 8.596, "c": 13.499, "beta": 99.6}, "sites": [["Sm", "4e", 0.1736, 0.2433, 0.1444], ["I", "4e", 0.1692, 0.7061, 0.112], ["I", "4e", 0.2681, 0.0223, 0.8904], ["I", "4e", 0.3282, 0.544, 0.8578], ["O", "4e", 0.0224, 0.5232, 0.3873], ["O", "4e", 0.0283, 0.1691, 0.4864], ["O", "4e", 0.1478, 0.6919, 0.825], ["O", "4e", 0.1586, 0.5274, 0.1824], ["O", "4e", 0.233, 0.2086, 0.8256], ["O", "4e", 0.3207, 0.0792, 0.0205], ["O", "4e", 0.338, 0.0285, 0.2327], ["O", "4e", 0.3627, 0.6641, 0.0466], ["O", "4e", 0.4745, 0.1727, 0.6354]], "relaxed_in": "r²SCAN", "starting_structure": "a calculated one from the Materials Project"}, "ground_state": {"method": "r²SCAN", "program": "our DFT code", "energy_above_hull_meV_per_atom": 6, "magnetic_order_without_4f_moments": "none"}, "notes_on_the_results": {"notes": ["Charges from +4 to −2 were calculated, in a supercell of 104 atoms whose images lie 11.2 Å apart. There, at one mean-value k-point, away from Γ, VASP relaxed 27 defect structures with PBEsol, and then, with r²SCAN, the best at each charge that the defect held. A relaxation stops, often at its first step in the second functional, once it is predicted to gain under 4 meV more in the first or 8 meV in the second, and that gain is counted. One that runs out of steps may have up to 50 meV left. The size correction (after Kumagai and Oba) uses a static permittivity of 7.9 to 9.7 by axis. Of three sites it is on the one that is lowest at a charge of −2, by 0.09 and 0.55 eV in PBEsol. Its other charges were started only there, and on another site its levels may differ. Of the nine sites that O has, only three were calculated.", "The band edges are HSE06's, by our DFT code, 5.0 eV apart. Aligned by the mean electrostatic potential, HSE06's valence-band top lies 0.60 eV below r²SCAN's, and its conduction-band bottom 0.37 eV above r²SCAN's, whose gap is 4.03 eV with the supercell's settings. These values leave out spin–orbit coupling, which narrows the ground state's gap by 0.04 eV. The 4f electrons of Sm are held in the core, so any band edge, level or trapping that they would bring is left out. Unless it is said below, a deep level stays put while those edges move, so its depth changes by that edge's shift.", "The defect's levels aren't settled, since at a charge of +4 and −1 a run didn't finish or didn't settle, and at a charge of +1 and 0 the whole cell rearranged. Started from the same rearrangement, the perfect supercell gains nothing that matters in PBEsol, so the rearrangement is the defect's own, and reaches too far for this cell.", "The study goes on without counting those runs of the defect, so none of the numbers below is settled. As the Fermi level rises through the gap, the defect's charge goes from +3 to +2, then −1, then −2. (+3/+2) lies 1.14 eV above the valence-band top and 3.85 eV below the conduction-band bottom. (+2/−1) isn't settled: it comes out 1.76 eV above the valence-band top and 3.23 eV below the conduction-band bottom, but would move towards the trapped hole's level by as much as that one is too deep, divided by its change of charge. The crossing (+2/−2) doesn't depend on that, and lies 2.15 eV above the valence-band top. (−1/−2) lies 3.29 eV above the valence-band top and 1.70 eV below the conduction-band bottom: its hole traps itself on and around one I (one with 3 O neighbours). That comes from the closed shell's own orbital, counted from the band edge, which avoids the self-interaction that spreads such a carrier. This level moves with that edge, so HSE06's shift is no part of its depth. In our tests a carrier that spreads this far over its neighbours came out 0.2 to 0.3 eV too deep in a cell of the usual size.", "At a charge of −2, it has 2 O at 1.22 Å, where O had 1 I at 1.81 Å (of which 1 I is now 2.26 Å away), and lies 2.3 Å off the site, and one O atom has moved 1.7 Å away from the defect's site. At a charge of +2, it has 2 O at 1.17 Å, where O had 1 I at 1.81 Å (of which 1 I is now 4.15 Å away), and lies 2.9 Å off the site, and one I atom has moved 1.7 Å away from the defect's site. At a charge of +3, with one unpaired electron and 88% of the atoms' spin on one I and two O, it has 2 O at 1.17 Å, where O had 1 I at 1.81 Å (of which 1 I is now 4.25 Å away), and lies 2.9 Å off the site, and one I atom has moved 1.7 Å away from the defect's site. At a charge of −1 the defect has the trapped hole. 40% of its orbital is on one I, with 40% in all on three O nearby. The I's 3 bonds to O, of 1.87 to 2.11 Å, shorten by between 0.03 and 0.16 Å. Another bond of 2.03 Å, between one I and one O, lengthens by 0.26 Å.", "Formation energy, not settled: 5.38 eV with the Fermi level in mid-gap (1.44 eV at the valence-band top and 1.18 eV at the conduction-band bottom), with chemical potentials, counted from the elements at 0 K, of −4.55 eV for C and −0.05 eV for O, in equilibrium with I₂ gas at 1000 K and 1 bar, solid Sm₃IO₈ (structure by analogy) and solid Sm₂(CO₃)₃ (structure by analogy). By these energies the crystal can't form from I₂ and O₂ at 1000 K and 1 bar (−1.06 eV for I and −1.10 eV for O), so the growth that needs the least of those gases is taken, whether or not it is the best. The competing phases have Sm only as trivalent, so a real phase with another valence could raise the defect's least cost.", "At a charge of −1 the defect can capture an electron from the conduction-band bottom, which frees 1.70 eV. Its luminescence isn't settled, since its levels aren't, so these numbers are only for information. The atoms then move, by 4.2 amu^½ Å in mass-weighted distance, and give 0.94 eV to phonons, so the emission peaks at 0.76 eV. Of that relaxation, 0.30 eV is the correction for the cell's size, mostly for the ions' polarisation beyond it. The motion and its forces are only those within the cell. By the forces that set off that motion, the phonons' mean energy is 60 meV, and so the Huang–Rhys factor is 16. That makes the band 0.56 eV wide at half its height in the cold, and 0.62 eV at 300 K. The two states' parabolas cross 0.15 eV up, which is the classical barrier to capture without light. Any error in HSE06's gap passes into these energies.", "At a charge of +4, +1, 0 and −1 at least one starting structure didn't settle, or rearranged the whole cell, and is left out.", "These further numbers aren't settled. States at a charge of +1 and 0 aren't counted, since the whole cell rearranged. If they are counted, then by r²SCAN's own states, at +4, +3, +2, +1, 0, −1 and −2, without the trapped one, the uncounted state at a charge of +1 misses being stable by 0.27 eV, and the uncounted state at a charge of 0 misses being stable by 0.57 eV.", "At a charge of −2, +2 and +3 it has moved so far that it is really an interstitial beside a vacancy. Only the nearest neighbours are listed, so longer bonds may be left out.", "The remaining notes are on the crystal's structure and ground state.", "The crystal lies 6 meV per atom above another structure of this formula, one built by analogy with a form of PrI₃O₉, in space group P2_1/c too but with its atoms arranged differently."]}, "run_times": {"this_property": ["Our DFT code, r²SCAN single point (52 atoms, 18 k-points): 10 s on 16 vCPUs (AMD EPYC).", "Our DFT code, HSE06 single point with band energies (52 atoms, 8 k-points, bands at 1 k-point): 6.9 min on 32 vCPUs (Intel Xeon).", "Our DFT code, r²SCAN single point with band energies (52 atoms, 24 k-points, bands at 4 k-points): 12 s on 16 vCPUs (AMD EPYC).", "Our DFT code, r²SCAN DFPT Γ-point phonons, permittivity and Born charges with their ground state (52 atoms, 18 k-points): 83 min on 16 vCPUs (AMD EPYC).", "pydefect, finite-size charge corrections, 36 runs: 1 to 5 s each on 4 vCPUs, summing to 79 s.", "Its runs, timed or not, include those on the perfect crystal, and any on an element, but not those behind its hull of competing phases."]}}